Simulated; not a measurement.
{"formula": "La4IrPt", "space_group": "C2/c", "property": "relaxed structure and formation energy", "method": {"name": "r²SCAN", "program": "our DFT code", "known_error": "On alloys and other crystals with few anions or none in our tests, it missed measured formation enthalpies by 0.05 eV per atom and volumes by 1.5% on average. Its competing phases and elements may have used any of our builds. Put on one zero, their energies agreed within 0.13 meV per atom in nine of ten, but about one magnetic run in fifty ended in another state."}, "notes": ["The values with spin–orbit coupling rest on a further run, with no atom moved. All the others leave it out. In our tests on six compounds, our DFT code and VASP differed by 0.01 eV per atom on average in the coupling's effect on the formation energy.", "The hull is built from a list of measured and predicted phases of these elements, in the same method. Most of those were relaxed by a learned potential and then loosely by DFT, which in a few left the potential's cell as it was.", "In our tests the cohesive energies of 22 transition metals missed by 0.4 eV per atom on average, and a compound carries its elements' errors in proportion.", "The states at the Fermi level are averaged over about 0.1 eV.", "A label such as La1 counts that element's sites, in the structure's order.", "The formation energy is relative to double hcp La, fcc Ir and fcc Pt."], "values": {"formation_energy_eV_per_atom": -0.756, "energy_above_hull_meV_per_atom": 45, "cohesive_energy_eV_per_atom": 5.51, "band_gap_eV": 0.0, "states_at_fermi_level_per_eV_per_atom": 1.0, "unenhanced_sommerfeld_coefficient_mJ_per_K2_per_mol_of_atoms": 2.37, "density_g_per_cm3": 8.15, "volume_Å3_per_atom": 32.01, "magnetic_order": "none", "formation_energy_with_spin_orbit_eV_per_atom": -0.738, "band_gap_with_spin_orbit_eV": 0.0, "states_at_fermi_level_with_spin_orbit_per_eV_per_atom": 1.03, "dimensions_of_bonding": 3, "is_polar": false, "nearest_neighbours_Å": {"La–Ir": 2.75, "La–Pt": 2.86}, "neighbours": {"La1": "1 Ir at 2.75 Å, 1 Pt at 2.86 Å (Ir–La–Pt 101°) and 6 La at 3.73 to 3.89 Å", "La2": "2 Ir at 2.91 and 3.05 Å, 2 Pt at 3.00 and 3.07 Å and 6 La at 3.76 to 3.84 Å", "Ir": "6 La (2 at 2.75, 2 at 2.91 and 2 at 3.05 Å) [octahedron, uneven bonds, angles 78 to 104°]", "Pt": "6 La (2 at 2.86, 2 at 3.00 and 2 at 3.07 Å) [octahedron, angles 77 to 105°]"}, "lowest_mixture_of_other_formulas": [{"formula": "La7Ir3", "space_group": "P6_3mc", "share_of_atoms": 0.556, "formation_energy_eV_per_atom": -0.635, "structure_is_from": "the Materials Project"}, {"formula": "La4Pt3", "space_group": "R-3c", "share_of_atoms": 0.259, "formation_energy_eV_per_atom": -1.126, "structure_is_from": "Alexandria"}, {"formula": "La7Pt3", "space_group": "P6_3mc", "share_of_atoms": 0.185, "formation_energy_eV_per_atom": -0.844, "structure_is_from": "the Materials Project"}], "energy_above_that_mixture_meV_per_atom": 45}, "structure": {"cell": {"a": 8.673, "b": 15.168, "c": 7.261, "beta": 126.47}, "sites": [["La", "8f", 0.2279, 0.2132, 0.2284], ["La", "8f", 0.246, 0.0359, 0.7497], ["Ir", "4e", 0, 0.0942, 0.25], ["Pt", "4e", 0, 0.5984, 0.25]], "relaxed_in": "r²SCAN", "before_relaxation": {"source": "a calculated one from the Alexandria database", "space_group": "C2/c", "cell": {"a": 8.596, "b": 15.832, "c": 7.223, "beta": 126.4}, "sites": [["La", "8f", 0.2376, 0.1998, 0.2424], ["La", "8f", 0.2458, 0.0485, 0.7446], ["Ir", "4e", 0, 0.0817, 0.25], ["Pt", "4e", 0, 0.5843, 0.25]]}}, "notes_on_the_results": {"notes": ["DFT reaches this structure both by itself and after a learned potential has taken the relaxation's first steps. No distortion of lower symmetry was looked for, except any that an order of spins or orbitals brings, so the crystal may be unstable against one.", "Another structure of this formula, one from Alexandria in space group P2/m, lies 25 meV per atom below the crystal. That structure has a formation energy of −0.781 eV per atom and 33.3 Å³ per atom, and is listed with 12 atoms in its primitive cell. On its own mesh of k-points, that structure's gap is zero in r²SCAN.", "No lower state came from starting with parallel or opposed spins."]}, "run_times": {"relaxation_and_ground_state": ["The learned potential PET-MAD, first guess at the structure, which DFT may not use (12 atoms): 12 s on 4 vCPUs (Intel Xeon).", "Our DFT code, r²SCAN single point, 5 runs (12 atoms): from 23 s (96 k-points, light settings) to 99 s (36 k-points, spin-polarised) on 4 vCPUs (Intel Xeon), summing to 4.3 min.", "Our DFT code, r²SCAN single point, 18 runs: from 7 s (12 atoms, 90 k-points, spin-polarised, light settings) to 79 s (24 atoms, 48 k-points, spin-polarised, light settings) on 16 vCPUs, summing to 11 min.", "Our DFT code, r²SCAN relaxation, 3 runs (12 atoms): from 11 s (40 k-points, 3 steps) to 72 s (5×5×5 k-mesh, 8 steps) on 16 vCPUs (Intel Xeon), summing to 2.1 min.", "Our DFT code, r²SCAN single point with band energies (12 atoms, 128 k-points, bands at 173 k-points): 77 s on 16 vCPUs (Intel Xeon).", "Our DFT code, r²SCAN single point with density of states (12 atoms, 48 k-points, 384-point k-mesh for the density of states): 35 s on 16 vCPUs (Intel Xeon).", "Our DFT code, r²SCAN+SOC single point with density of states (12 atoms, 48 k-points, 384-point k-mesh for the density of states): 2.6 min on 16 vCPUs (Intel Xeon).", "Together these used 5.0 vCPU-hours."]}}